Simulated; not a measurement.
{"property": "capture of carriers at a defect's level", "host": "monoclinic HfO₂", "formula": "HfO2", "space_group": "P2_1/c", "defect": "Mg on a site of Hf next to Sc on a site of Hf", "symbol": "Mg_Hf–Sc_Hf", "level": "(+1/0)", "series": ["Capture at the levels of Mg_Hf–Sc_Hf in monoclinic HfO₂", "Capture at the (+1/0) level of Mg_Hf in monoclinic HfO₂, alone and with a neighbouring defect", "Capture at the (+1/0) level of Sc_Hf in monoclinic HfO₂, alone and with a neighbouring defect"], "method": "Every value is calculated by DFT, and not measured, in our plane-wave PAW DFT code. Each is under its method's name: the screened hybrid HSE06; DD-r²SCAN, which is r²SCAN with a share of 1/ε∞ = 0.22 of unscreened exact exchange; the middle-range hybrid HISS; or plain r²SCAN, whose gap is too narrow. The cell has 144 sites, on r²SCAN's lattice, with one mean-value k-point and smooth cutoffs centred on 510 eV (HSE06 and HISS) and 540 eV (DD-r²SCAN and r²SCAN). Each charge's start came from a search of many sites, shapes and spins in r²SCAN and HSE06, on an earlier build. HSE06 relaxed those starts. To find two states that a downhill path joins, one charge's structure is then given the other charge and relaxed. Each method relaxed both states at those spins, and followed each along the line through the minima, with closed shells kept unpolarised. Lower electronic states were searched for at both minima's structures, and not at the other points. The points take a looser SCF tolerance than the default, which moved a test's energy by under 0.2 meV. Where the carrier leaves its orbital on the defect, the difference of the two curves is extended as a straight line. Levels have Kumagai and Oba's correction (Phys. Rev. B 89, 195205), and count from that method's own band edges. The ions beyond the cell are added, as a second vibration that a point charge displaces, to the relaxation energies, Huang–Rhys factors, light, barriers and cross-sections. Cross-sections follow Alkauskas, Yan and Van de Walle (Phys. Rev. B 90, 075202), on each method's anharmonic curves. All take HSE06's electron–phonon coupling with the bands within 26 meV of the edge, uncorrected for the cell's charge, and a point charge's Sommerfeld factor at HSE06's harmonic mean mass. That analysis is by our own code. There is no spin–orbit coupling, dispersion term, vibrational entropy or narrowing of the gap by vibrations.", "lab_check": {"result": "This kind missed most of the marks that were set before it was compared with measurements. Only its levels passed. The figures are HSE06's, mostly for Si, Ge and GaN, and no gate oxide or silicon nitride was checked.", "levels": "Passed in HSE06 and DD-r²SCAN, and missed in the other two. 55 of 57 were found, and missed by 0.13 eV on average (10% of the gap), and by up to 0.67. DD-r²SCAN's missed by 0.13, HISS's by 0.18 and r²SCAN's by 0.28. Differences within a host missed by 0.14 eV, which is 90% of their mean size, though those over 0.2 eV had the right sign in 93% of pairs. The only three in oxides (Ga₂O₃ and ZnO) were all about 0.4 eV too shallow (34 to 71% of their depth). HSE06's gaps of GaN and AlN are 8% too narrow, and the other hybrids' 5 to 16% too wide. Oxides' gaps may be further off.", "relaxation_energies": "Missed. 20 were too large by 0.17 eV on average (53% of the measured mean), as an offset and not a factor, and the other hybrids' were larger still. In GaN about 0.07 eV of that comes from how the measured ones are defined. Changes within a host were good to 28%, and those over 0.1 eV had the right sign in 96% of pairs. Ten phonon energies were 37% too low, largely as they leave out the ions beyond the cell.", "light": "Missed. All 16 energies were too low, by 0.45 eV on average (17%; DD-r²SCAN's missed by 12% and HISS's by 11%) and by up to 1.3 in ZnO, though changes over 0.2 eV within a host all had the right sign. Ten widths in GaN were within 11% on average, but their order was unreliable.", "cross_sections": "Missed badly. 30 of 44 got a value. The 16 that release under three times their relaxation energy were off by a median factor of 10, and by up to 10⁵. The other 14 were off by a median factor of about 6,000, and by up to 10¹⁰ or more, nearly all too low, as were all 7 at attractive centres.", "barriers": "Missed. The cross-sections' own had a value for only 11, which missed by 0.02 eV on average, or as much as their size. Of the 16 classical barriers on the curves, 8 were under 0.1 eV, and the rest were 0.12 to 2.3 eV. So a high barrier or a small cross-section here doesn't show that the real capture is slow."}, "known_error": "A random sample, of 69 levels of 25 defects, was repeated in HSE06 in a cell about twice as large, at one k-point. In gaps over 2 eV the levels moved by 0.3% of the gap on average, the relaxation energies by 1.5% of their mean and the barriers by 5% of theirs. In narrower gaps those were 1.3%, 7% and 27%, the last mostly in a few cases. Cross-sections typically moved under twofold, but at worst by over 10⁵ (in Ge). By the later, fuller set of those repeats, about one in nine distances between the minima, and one in seven Huang–Rhys factors, moved by 10% or more. Searching 26 crossings in all coordinates changed their barriers by about 20% of their mean, and lowered 5 by over 0.1 eV. In a small cell, VASP's HSE06 repeated 172 sums of the two relaxation energies to 0.3% of their mean in the wider gaps, and to 0.5% in the narrower. In one more it ended in another electronic state, and was 55% higher. A barrier that rests on an extended curve is rough. Searching 61 defects again, with three times the random moves, found a lower state at 7 of their 183 stable charges (4%).", "definitions": "Q is the mass-weighted distance along the straight line from the higher charge's minimum (x = 0) to the lower's (x = 1). A charge's relaxation energy is its energy at the other's structure above its own minimum. Its phonon energy is from the cell's curvature along Q about that minimum, and its Huang–Rhys factor counts the phonons in its relaxation. A barrier on the curves is the least classical energy at which the two states meet, with the carrier at its band's edge. Tunnelling or a crossing off the line can make a real activation energy far lower, and a repulsive centre's field adds to it. Marcus's is (released − λ)²/4λ, for the mean relaxation energy λ, where the two are within twofold. A capture is inverted if it releases more than the final charge's relaxation energy. Light's energies are vertical ones, between the level and that band's edge. They're given where they lie in the gap and both charges keep the carrier on the defect, and don't show that it glows. A width is at half height, for a Gaussian. It takes one vibration along the line for all those in the cell, and so is narrower than they would give wherever soft and stiff ones both take part. A cross-section is for direct capture by many phonons alone, into one final structure, and is the coefficient over √(3kT/m), with the density-of-states mass. It leaves out capture through excited or hydrogen-like states, other vibrations, Auger capture and light, so a real one can be far larger. The carrier is taken to be in its band, though many oxides trap holes by themselves. A host's atom between the sites, with an empty site beside it, has sometimes just swung aside by about 1 Å, with its bonds whole. A small v is a vacancy.", "notes_with_values_in_HSE06_unless_they_name_another_method": ["In this host HSE06 traps a hole with no defect, about 0.11 eV from its band's edge. So a defect binds one only by as much as its level is deeper than that.", "Some of these results are doubtful; see the notes after them."], "band_gap_eV": {"HSE06": 5.72, "DD-r²SCAN": 6.58, "HISS": 6.58, "r²SCAN": 4.59}, "level_above_valence_band_eV": {"HSE06": 0.48, "DD-r²SCAN": 0.96, "HISS": 0.98}, "distance_between_the_minima_u½Å": {"HSE06": 3.22, "DD-r²SCAN": 3.37, "HISS": 3.47}, "longest_move_of_an_atom_Å": {"HSE06": 0.16, "DD-r²SCAN": 0.17, "HISS": 0.18}, "part_of_each_relaxation_energy_from_ions_beyond_the_cell_eV": 0.28, "states": [{"charge": 1, "net_spin_μB": 2, "structure_in_HSE06": "One Mg lies 0.34 Å from a 7-fold site of Hf, with 7 O at 1.98 to 2.48 Å. One Sc lies on a 7-fold site of Hf, with 6 O at 2.05 to 2.21 Å. Those two atoms are 3.64 Å apart. Of the host's other atoms, these have drawn together: O–O from 2.79 to 1.31 Å.", "relaxation_is_a_rough_one_from_an_extended_curve_in": "HSE06, DD-r²SCAN and HISS", "relaxation_energy_eV": {"HSE06": 0.95, "DD-r²SCAN": 1.2, "HISS": 1.4}, "phonon_energy_meV": {"HSE06": 26, "DD-r²SCAN": 27, "HISS": 28}, "Huang_Rhys_factor": {"HSE06": 29.0, "DD-r²SCAN": 37.0, "HISS": 43.0}}, {"charge": 0, "net_spin_μB": 1, "structure_in_HSE06": "One O lies between the sites, with 1 O at 1.31 Å, 1 Mg at 2.28 Å and 1 Hf at 2.34 Å. One Mg lies 0.33 Å from a 7-fold site of Hf, with 7 O at 1.97 to 2.48 Å. One Sc lies on a 7-fold site of Hf, with 6 O at 2.06 to 2.25 Å. A 3-fold site of O is empty, 1.01 Å from the O, 2.32 Å from the Mg and 2.29 Å from the Sc.", "relaxation_energy_eV": {"HSE06": 1.33, "DD-r²SCAN": 1.43, "HISS": 1.52}, "phonon_energy_meV": {"HSE06": 31, "DD-r²SCAN": 31, "HISS": 31}, "Huang_Rhys_factor": {"HSE06": 37.0, "DD-r²SCAN": 40.0, "HISS": 43.0}}], "electron_capture": {"reaction": "Mg_Hf–Sc_Hf(+1) + e⁻ → Mg_Hf–Sc_Hf(0)", "centre": "attractive", "energy_released_eV": {"HSE06": 5.24, "DD-r²SCAN": 5.62, "HISS": 5.6}, "barrier_rests_on_an_extended_curve_in": "HSE06, DD-r²SCAN and HISS", "barrier_on_the_curves_eV": {"HSE06": "over 2.5", "DD-r²SCAN": "over 2.5", "HISS": "over 2.5"}, "Marcus's_barrier_eV": {"HSE06": "over 2.5", "DD-r²SCAN": "over 2.5", "HISS": "over 2.5"}, "emitted_light_eV": {"HSE06": 3.91, "DD-r²SCAN": 4.19, "HISS": 4.08}, "its_width_at_0_K_eV": {"HSE06": 0.54, "DD-r²SCAN": 0.55, "HISS": 0.56}, "doubts_on_the_cross_section": "In HSE06 the capture releases over three times its relaxation energy, where one vibration gives far too little, and other routes usually take over. An attractive centre often captures much faster through its hydrogen-like states.", "direct_multiphonon_cross_section_at_300_K_cm²": {"HSE06": "under 1e-24", "DD-r²SCAN": "under 1e-24", "HISS": "under 1e-24"}, "in_HSE06": {"coupling_eV_per_u½Å": 0.022, "coupling_taken_at": "Mg_Hf–Sc_Hf(+1)", "Sommerfeld_factor_at_300_K": 10.0}}, "hole_capture": {"reaction": "Mg_Hf–Sc_Hf(0) + h⁺ → Mg_Hf–Sc_Hf(+1)", "centre": "neutral", "energy_released_eV": {"HSE06": 0.48, "DD-r²SCAN": 0.96, "HISS": 0.98}, "barrier_rests_on_an_extended_curve_in": "HSE06, DD-r²SCAN and HISS", "barrier_on_the_curves_eV": {"HSE06": 0.08, "DD-r²SCAN": 0.02, "HISS": 0.04}, "Marcus's_barrier_eV": {"HSE06": 0.1, "DD-r²SCAN": 0.02, "HISS": 0.04}, "absorbed_light_that_frees_the_carrier_eV": {"HSE06": 1.81, "DD-r²SCAN": 2.39, "HISS": 2.5}, "doubts_on_the_cross_section": "A value over 1.4e-14 cm² passes what s-wave scattering allows at 300 K, so it only shows that the capture is very fast.", "direct_multiphonon_cross_section_at_300_K_cm²": {"HSE06": 4.3e-15, "DD-r²SCAN": 4.1e-14, "HISS": 1.7e-14}, "its_range_among_the_hybrids_in_decades": 1.0, "in_HSE06": {"coupling_eV_per_u½Å": 0.041, "coupling_taken_at": "Mg_Hf–Sc_Hf(+1)", "Sommerfeld_factor_at_300_K": 1.0, "coefficient_at_300_K_cm³_per_s": 2.8e-08, "cross_section_cm²": {"150 K": 2.6e-15, "450 K": 5.8e-15}, "its_activation_energy_near_300_K_eV": 0.02}}, "agreement_between_methods": {"the_level_lies": {"in the gap's lower half": "HSE06, DD-r²SCAN and HISS"}, "the_lower_barrier_on_the_curves_is": {"the hole's": "HSE06, DD-r²SCAN and HISS"}, "the_electron's_capture_is": {"inverted": "HSE06, DD-r²SCAN and HISS"}, "the_hole's_capture_is": {"not inverted": "HSE06, DD-r²SCAN and HISS"}, "range_of_λ_among_the_hybrids_as_percent_of_its_mean": 24}, "atoms_in_HSE06": {"orbital_that_takes_the_carrier": "By Löwdin's projections at x = 0.5 and one k-point, which can make like atoms differ, it has 59% on O8 (mostly p), 9% on O2 (mostly p) and 9% on O13 (mostly p), and 5% on the half of the atoms that is furthest from the defect.", "bonds_and_near_distances_that_change_most_Å_from_+1_to_0": ["Hf2–O8 2.352 → 2.087", "Hf2–O14 2.115 → 2.280", "O8–Hf1 2.166 → 2.068", "O7–Sc1 2.111 → 2.198", "Hf3–O13 2.205 → 2.123", "O3–Sc1 2.052 → 2.117"], "columns": "atom | place at x = 0, in Å from the defect's middle | move to x = 1, in Å | moments at x = 0 and 1, in μB | Bader charges likewise", "nearest_atoms": ["Mg1 | -0.19 -1.22 1.34 | 0.01 0.02 -0.01 | 0.01 0.01 | 1.77 1.77", "Sc1 | 0.19 1.22 -1.34 | 0.15 0.07 0.01 | 0.00 0.00 | 2.15 2.17", "O1 | -0.75 -2.50 -0.06 | 0.01 0.01 0.00 | 0.00 0.00 | -1.44 -1.45", "O2 | 1.58 -0.20 -1.87 | -0.01 -0.08 -0.01 | 0.07 0.00 | -1.34 -1.37", "O3 | -1.09 0.09 -0.20 | 0.06 0.03 -0.01 | 0.01 0.01 | -1.44 -1.45", "O4 | -0.30 2.71 -2.67 | 0.02 0.02 0.01 | 0.00 0.00 | -1.40 -1.40", "O5 | -1.16 -2.53 2.62 | 0.01 0.00 0.00 | 0.00 0.00 | -1.44 -1.44", "O6 | 1.69 -1.97 1.74 | 0.00 0.01 -0.01 | 0.02 0.02 | -1.40 -1.40", "O7 | -0.78 0.16 -2.88 | 0.03 0.02 0.00 | 0.00 0.00 | -1.40 -1.40", "O8 | 2.01 2.18 -0.75 | 0.10 0.06 -0.03 | 0.76 0.00 | -0.86 -1.37", "O9 | -0.66 2.77 -0.01 | 0.00 0.03 0.01 | 0.01 0.00 | -1.40 -1.40", "O10 | -1.53 0.18 2.50 | 0.00 0.00 0.00 | 0.00 0.00 | -1.44 -1.44", "O11 | 1.08 0.65 1.69 | -0.02 0.02 0.01 | 0.43 0.43 | -0.43 -0.43", "O12 | 1.06 0.21 2.92 | -0.01 0.01 0.01 | 0.40 0.39 | -0.48 -0.49", "Hf1 | 3.07 1.68 1.07 | -0.04 0.04 -0.07 | 0.00 0.00 | 2.74 2.74", "O13 | 1.73 3.13 1.60 | -0.02 0.01 0.10 | 0.13 0.06 | -1.30 -1.33", "Hf2 | 3.35 3.88 -1.67 | -0.10 -0.11 0.05 | 0.00 0.00 | 2.78 2.77", "Hf3 | 2.43 3.83 3.57 | -0.01 -0.01 0.01 | 0.01 0.00 | 2.77 2.77", "O14 | 4.36 5.33 -2.82 | 0.01 0.01 0.00 | 0.00 0.00 | -1.40 -1.41"]}, "curves_in_HSE06": {"columns": "x | Q in u½Å | the cell's energy in eV above its own minimum, of Mg_Hf–Sc_Hf(+1) | of Mg_Hf–Sc_Hf(0). Brackets mark a point that the curve leaves out, as one charge's electrons are changing their state there or before it, and a dash one that wasn't obtained.", "points": ["-1.68 | -5.42 | 2.614 | –", "-1.25 | -4.03 | 1.409 | –", "-0.83 | -2.67 | 0.606 | –", "-0.41 | -1.33 | 0.149 | (1.821)", "0.00 | 0.00 | 0.000 | 1.049", "0.25 | 0.81 | 0.052 | 0.610", "0.50 | 1.61 | 0.199 | 0.280", "0.75 | 2.42 | 0.401 | 0.073", "1.00 | 3.22 | (0.498) | 0.000", "1.35 | 4.35 | (0.643) | 0.159", "1.67 | 5.39 | (1.081) | 0.626", "1.98 | 6.38 | (1.857) | 1.431", "2.28 | 7.35 | (3.035) | 2.638"]}, "host_crystal": {"primitive_cell_Å": ["5.1136 0.0000 -0.0068", "0.0000 5.1816 0.0000", "-0.8647 0.0000 5.2237"], "supercell_matrix": [[-1, 2, -1], [1, 2, 1], [2, -1, -1]], "nearest_image_Å": 12.4, "means_over_directions_in_r²SCAN": {"optical_permittivity": 4.55, "static_permittivity": 17.6, "mean_longitudinal_optical_phonon_meV": 83}, "masses_of_one_band_and_valley_in_HSE06": {"electron": {"density_of_states": 1.6, "harmonic_mean": 1.3}, "hole": {"density_of_states": 3.1, "harmonic_mean": 2.7}}}, "notes_on_the_results": {"notes_with_values_in_HSE06_unless_they_name_another_method": ["In the search for starts Mg_Hf–Sc_Hf(+1) had another spin within 0.1 eV, so its spin is undecided.", "In r²SCAN a carrier spread over the cell on relaxing, so there are no values.", "With no defect, this host traps two holes in HSE06 as an O–O bond, and this level is little deeper than that, if at all. "]}, "run_times": ["HSE06 relaxation and search for lower electronic states in our DFT code, 3 runs (144 atoms): 39 to 45 s each on one H100.", "HSE06 in our DFT code: both charges' relaxations, the points of both curves, and the searches for lower electronic states (144 atoms): 373 s on one H100.", "HSE06 relaxation of the perfect supercell, and band edges in the primitive cell, in our DFT code (144 atoms): 19 s on one H200.", "HSE06 electron–phonon couplings with the band edges in our DFT code (144 atoms): 137 s on one H100.", "DD-r²SCAN in our DFT code: both charges' relaxations, the points of both curves, and the searches for lower electronic states (144 atoms): 420 s on one H100.", "DD-r²SCAN relaxation of the perfect supercell, and band edges in the primitive cell, in our DFT code (144 atoms): 17 s on one H200.", "HISS in our DFT code: both charges' relaxations, the points of both curves, and the searches for lower electronic states (144 atoms): 500 s on one H100.", "HISS relaxation of the perfect supercell, and band edges in the primitive cell, in our DFT code (144 atoms): 49 s on one H200.", "r²SCAN in our DFT code: both charges' relaxations, the points of both curves, and the searches for lower electronic states (144 atoms): 2,123 s on 32 vCPUs (AMD EPYC 9755).", "r²SCAN relaxation of the perfect supercell, and band edges in the primitive cell, in our DFT code (144 atoms): 20 s on 32 vCPUs (AMD EPYC)."]}